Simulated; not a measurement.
{"formula": "C15H9N3O2", "space_group": "P-1", "property": "electric field gradients and quadrupole couplings", "method": {"name": "r²SCAN+rVV10", "program": "dft", "known_error": "In our tests on 74 crystals, 83 quadrupole couplings of various elements lay typically 10% from the measured ones, and within 25% four times in five, though small ones can be far off."}, "notes": ["The gradients are for atoms at rest. Vzz is the tensor's principal value of largest size. A coupling is the size of eQVzz/h, for the isotope's tabulated quadrupole moment Q (Stone, IAEA, INDC(NDS)-0833, 2021). A site's number counts its element's sites in the structure's order.", "Our tests had no ²H, and no ¹⁴N in a molecule. Where water or a CH₃, NH₃ or NH₄ group turns, a measured coupling is an average, and can be far smaller.", "The remaining notes are on the crystal's structure and ground state.", "In a crystal of molecules, the gap in r²SCAN+rVV10 was typically 35 to 45% narrower than by G₀W₀ in our tests."], "caution": "Some of these results are doubtful; see the notes after them.", "structure": {"cell": {"a": 6.906, "b": 8.405, "c": 10.475, "alpha": 97.11, "beta": 93.8, "gamma": 113.57}, "sites": [["C", "2i", 0.1037, 0.2534, 0.0858], ["C", "2i", 0.1777, 0.4785, 0.2784], ["C", "2i", 0.1762, 0.7114, 0.4456], ["C", "2i", 0.1908, 0.8796, 0.4836], ["C", "2i", 0.2026, 0.658, 0.3187], ["C", "2i", 0.2399, 0.3441, 0.8874], ["C", "2i", 0.2364, 0.998, 0.3952], ["C", "2i", 0.2435, 0.5677, 0.0637], ["C", "2i", 0.2495, 0.7765, 0.2297], ["C", "2i", 0.2731, 0.2932, 0.7616], ["C", "2i", 0.2682, 0.9481, 0.2704], ["C", "2i", 0.2765, 0.5185, 0.9321], ["C", "2i", 0.3387, 0.4171, 0.6802], ["C", "2i", 0.3452, 0.6429, 0.8486], ["C", "2i", 0.3758, 0.5923, 0.7239], ["H", "2i", 0.1059, 0.0893, 0.9284], ["H", "2i", 0.1385, 0.6181, 0.5123], ["H", "2i", 0.162, 0.9163, 0.581], ["H", "2i", 0.243, 0.1569, 0.7295], ["H", "2i", 0.2424, 0.1287, 0.4227], ["H", "2i", 0.3021, 0.0377, 0.2007], ["H", "2i", 0.3609, 0.3789, 0.5816], ["H", "2i", 0.3714, 0.7774, 0.8845], ["H", "2i", 0.4297, 0.6886, 0.6598], ["O", "2i", -0.0044, 0.1353, 0.1416], ["O", "2i", 0.1623, 0.3738, 0.3513], ["N", "2i", 0.1613, 0.2208, 0.9676], ["N", "2i", 0.1768, 0.434, 0.1409], ["N", "2i", 0.2772, 0.7295, 0.1046]], "relaxed_in": "r²SCAN+rVV10", "starting_structure": "a measured one from the Crystallography Open Database"}, "values": {"sites": {"C1": {"Vzz_1e21_V_per_m2": -2.06, "asymmetry": 1.0}, "C2": {"Vzz_1e21_V_per_m2": -3.42, "asymmetry": 0.69}, "C3": {"Vzz_1e21_V_per_m2": 3.44, "asymmetry": 0.19}, "C4": {"Vzz_1e21_V_per_m2": 2.96, "asymmetry": 0.08}, "C5": {"Vzz_1e21_V_per_m2": 1.8, "asymmetry": 0.66}, "C6": {"Vzz_1e21_V_per_m2": -3.01, "asymmetry": 0.32}, "C7": {"Vzz_1e21_V_per_m2": 3.57, "asymmetry": 0.03}, "C8": {"Vzz_1e21_V_per_m2": -3.06, "asymmetry": 0.23}, "C9": {"Vzz_1e21_V_per_m2": -2.6, "asymmetry": 1.0}, "C10": {"Vzz_1e21_V_per_m2": 2.13, "asymmetry": 0.42}, "C11": {"Vzz_1e21_V_per_m2": 2.74, "asymmetry": 0.25}, "C12": {"Vzz_1e21_V_per_m2": 1.42, "asymmetry": 0.85}, "C13": {"Vzz_1e21_V_per_m2": 3.42, "asymmetry": 0.02}, "C14": {"Vzz_1e21_V_per_m2": 3.26, "asymmetry": 0.29}, "C15": {"Vzz_1e21_V_per_m2": 2.7, "asymmetry": 0.08}, "H1": {"Vzz_1e21_V_per_m2": 2.62, "asymmetry": 0.23, "isotope": "2H", "quadrupole_coupling_size_MHz": 0.181, "highest_NQR_line_MHz": 0.146}, "H2": {"Vzz_1e21_V_per_m2": 2.89, "asymmetry": 0.04, "isotope": "2H", "quadrupole_coupling_size_MHz": 0.2, "highest_NQR_line_MHz": 0.152}, "H3": {"Vzz_1e21_V_per_m2": 2.89, "asymmetry": 0.06, "isotope": "2H", "quadrupole_coupling_size_MHz": 0.2, "highest_NQR_line_MHz": 0.153}, "H4": {"Vzz_1e21_V_per_m2": 2.89, "asymmetry": 0.09, "isotope": "2H", "quadrupole_coupling_size_MHz": 0.2, "highest_NQR_line_MHz": 0.154}, "H5": {"Vzz_1e21_V_per_m2": 2.82, "asymmetry": 0.05, "isotope": "2H", "quadrupole_coupling_size_MHz": 0.195, "highest_NQR_line_MHz": 0.149}, "H6": {"Vzz_1e21_V_per_m2": 2.91, "asymmetry": 0.05, "isotope": "2H", "quadrupole_coupling_size_MHz": 0.201, "highest_NQR_line_MHz": 0.153}, "H7": {"Vzz_1e21_V_per_m2": 2.87, "asymmetry": 0.06, "isotope": "2H", "quadrupole_coupling_size_MHz": 0.198, "highest_NQR_line_MHz": 0.152}, "H8": {"Vzz_1e21_V_per_m2": 2.84, "asymmetry": 0.04, "isotope": "2H", "quadrupole_coupling_size_MHz": 0.196, "highest_NQR_line_MHz": 0.149}, "H9": {"Vzz_1e21_V_per_m2": 2.9, "asymmetry": 0.06, "isotope": "2H", "quadrupole_coupling_size_MHz": 0.2, "highest_NQR_line_MHz": 0.154}, "O1": {"Vzz_1e21_V_per_m2": -13.6, "asymmetry": 0.51, "isotope": "17O", "quadrupole_coupling_size_MHz": 8.43, "highest_NQR_line_MHz": 2.42}, "O2": {"Vzz_1e21_V_per_m2": -15.7, "asymmetry": 0.12, "isotope": "17O", "quadrupole_coupling_size_MHz": 9.71, "highest_NQR_line_MHz": 2.9}, "N1": {"Vzz_1e21_V_per_m2": -6.57, "asymmetry": 0.48, "Vzz_axis": "at 83° to the line to its nearest atom, an H", "isotope": "14N", "quadrupole_coupling_size_MHz": 3.25, "highest_NQR_line_MHz": 2.83}, "N2": {"Vzz_1e21_V_per_m2": -6.69, "asymmetry": 0.19, "Vzz_axis": "at 90° to its shortest bond (to C)", "isotope": "14N", "quadrupole_coupling_size_MHz": 3.3, "highest_NQR_line_MHz": 2.64}, "N3": {"Vzz_1e21_V_per_m2": -8.0, "asymmetry": 0.15, "Vzz_axis": "at 60° to its shortest bond (to C)", "isotope": "14N", "quadrupole_coupling_size_MHz": 3.95, "highest_NQR_line_MHz": 3.11}}}, "ground_state": {"method": "r²SCAN+rVV10", "program": "dft", "energy_above_hull_meV_per_atom": 196, "magnetic_order": "none"}, "notes_on_the_results": {"notes": ["By Löwdin's projections, N1's p orbital along the axis of Vzz holds 1.56 electrons, and the two across it 1.25 each on average; N2's p orbital along the axis of Vzz holds 1.53 electrons, and the two across it 1.20 each on average; N3's p orbital along the axis of Vzz holds 1.60 electrons, and the two across it 1.18 each on average. These counts move charge from anions to cations, so they compare only between sites with like neighbours, and to about 0.03 electron. In our tests such counts followed large changes of a gradient, but not always those of about 10%.", "Where the asymmetry is near 1, Vzz's sign and axis say little."]}, "run_times": {"this_property": ["r²SCAN+rVV10 single point with electric field gradients (58 atoms, 80 k-points): 24 s on 16 vCPUs (AMD EPYC).", "r²SCAN+rVV10 single point (58 atoms, 80 k-points): 34 s on 16 vCPUs (AMD EPYC).", "Together these used 15 vCPU-minutes."]}}